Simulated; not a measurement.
{"formula": "Sr2AgTcO6", "space_group": "P2_1/c", "property": "effective masses", "method": {"name": "r²SCAN without spin–orbit coupling or phonons, as the bare bands' conductivity masses, averaged over each edge's carriers at 300 K", "program": "The DFT code and BoltzTraP2 26.3.1"}, "notes": ["A carrier's mass is the harmonic mean over directions.", "The distance to the next band is the least at one k-point, among the states within 0.1 eV of the edge.", "Coordinates of k are in the reciprocal axes of the conventional cell.", "The remaining notes are on the crystal's structure and ground state.", "r²SCAN puts Cu's and Ag's filled d levels too high, so such a compound's gap is typically 0.8 to 1.5 eV too narrow, and can close."], "caution": "Some of these results are doubtful; see the notes after them.", "structure": {"cell": {"a": 5.696, "b": 6.099, "c": 9.659, "beta": 124.9}, "sites": [["Ag", "2a", 0, 0, 0], ["Sr", "4e", 0.2328, 0.0661, 0.7486], ["Tc", "2d", 0.5, 0, 0.5], ["O", "4e", 0.1845, 0.162, 0.4582], ["O", "4e", 0.2865, 0.7382, 0.4421], ["O", "4e", 0.3723, 0.04, 0.2736]], "relaxed_in": "r²SCAN", "starting_structure": "a calculated one from the Alexandria database"}, "values": {"electron_mass_mₑ": 1.6, "electron_masses_by_direction_mₑ": {"at 17° from c": 0.88, "along b": 1.9, "at 17° from the normal to the bc plane": 4.5}, "electron_density_of_states_mass_mₑ": 1.8, "effective_density_of_conduction_states_at_300_K_per_cm3": 5.9e+19, "conduction_bottom_at": "zone-boundary point k = (0.5, 0, 0)", "distance_to_the_next_conduction_band_eV": 0.04, "hole_mass_mₑ": 0.79, "hole_masses_by_direction_mₑ": {"at 10° from the normal to the ab plane": 0.37, "along b": 1.4, "at 10° from a": 2.5}, "hole_density_of_states_mass_mₑ": 1.3, "effective_density_of_valence_states_at_300_K_per_cm3": 3.8e+19, "valence_top_at": "zone-boundary point k = (0.5, 0, 0)", "distance_to_the_next_valence_band_eV": 0.0}, "ground_state": {"method": "r²SCAN", "program": "dft", "energy_above_hull_meV_per_atom": 17, "magnetic_order": "none"}, "notes_on_the_results": {"notes": ["The gap of these bands, 0.63 eV, is well under HSE06's with spin–orbit coupling, 1.34, so their edges may be other states than the real ones, or have other shapes."], "on_the_method": {"known_error": "These bands' gap is far from HSE06's, which our tests don't cover, and a light band's mass can then be off by a factor of two or more."}}, "run_times": {"this_property": ["r²SCAN single point with band energies, 6 runs (20 atoms, 96 k-points): from 15 s (bands at 320 k-points) to 31 s (bands at 279 k-points) on 16 vCPUs, summing to 2.1 min.", "BoltzTraP2, band interpolation and Boltzmann transport (20 atoms, 10 bands, 733 irreducible k-points): 30 s on 4 vCPUs (AMD EPYC).", "Together these used 36 vCPU-minutes."]}}